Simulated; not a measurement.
{"formula": "CdSb2", "space_group": "I4_122", "property": "refractive index and optical absorption", "method": {"name": "r²SCAN+rVV10 by independent particles, moved to HSE06's gap, without excitons, local fields, phonons or spin–orbit coupling", "program": "dft", "known_error": "In our tests on 54 crystals with direct gaps over 1.2 eV, it missed the refractive index measured below the gap by 3% on average, while Abbe numbers were about a quarter too high, and absorption near the edge was often only half the measured."}, "notes": ["If p, d or f levels of Sb form a band edge, spin–orbit coupling mixes them, which can shrink the spread between polarisations.", "Coordinates of k are in the reciprocal axes of the conventional cell."], "caution": "Some of these results are doubtful; see the notes after them.", "values": {"refractive_index_at_long_wavelengths": 4.25, "electronic_permittivity": 18.1, "refractive_index_at_589_nm": 5.78, "refractive_index_at_589_nm_by_polarisation": {"across c": 5.86, "along c": 5.63}, "birefringence_at_long_wavelengths": 0.008, "birefringence_at_589_nm": 0.227, "abbe_number": null, "onset_of_direct_absorption_at_1_per_μm_eV": 0.86, "onset_above_band_gap_eV": 0.45, "onset_of_direct_absorption_at_10_per_μm_eV": 1.51, "direct_absorption_at_589_nm_per_μm": 40, "efficiency_of_an_ideal_solar_cell_0.5_μm_thick_by_direct_absorption_percent": 7.9}, "structure": {"cell": {"a": 8.652, "c": 5.041}, "sites": [["Cd", "4a", 0, 0, 0], ["Sb", "8f", 0.4569, 0.25, 0.125]], "relaxed_in": "r²SCAN+rVV10", "starting_structure": "a calculated one from the Alexandria database"}, "ground_state": {"method": "r²SCAN+rVV10", "program": "dft", "energy_above_hull_meV_per_atom": 20, "magnetic_order": "none"}, "notes_on_the_results": {"notes": ["Every transition is moved up by 0.22 eV, which makes the least direct gap 0.75 eV, as in HSE06. The band gap in HSE06 is 0.41 eV, and without phonons nothing is absorbed between the two.", "The transition across r²SCAN+rVV10's least direct gap, at a point near k = (0, 0, 0.67), is allowed: its Kane energy 2|p|²/m is 3.2 eV, as a mean over polarisations (0.00 across c and 9.5 along c). Another strong transition lies only 0.12 eV higher, and isn't counted.", "Some polarisation reaches 1 per μm at 0.78 eV, and at 0.93 eV all of them do, a spread of 0.15 eV. By axis, it is first reached at 0.93 eV across c and 0.78 eV along c.", "Up to 8 eV, the mean ε₂, smoothed, has a peak of 33 at 2.5 eV.", "Light of 589 nm lies above the direct gap, so the index there is the real part of a complex one, which we haven't tested and which can change fast with the wavelength. The mean index doesn't rise from 656 nm to 486, where it is 5.50 and 4.64, so it has no Abbe number.", "Sunlight (AM1.5G) offers 66.9 mA/cm² above the band gap of 0.41 eV, of which a film 500 nm thick on a mirror, with no reflection at its front, absorbs 52.8. With only the radiative loss of a perfect absorber with that gap, a film's efficiency would be 7.9%.", "Spin–orbit coupling, which is left out, narrows the least direct gap by 0.13 eV, and may move the onsets by as much. A solar cell's efficiency could be far from this one.", "The onsets share the error of HSE06's gap. In our tests on 27 semiconductors to which it gave under 1 eV, HSE06 missed the measured gap by 0.2 eV on average.", "The remaining notes are on the crystal's structure and ground state.", "In r²SCAN+rVV10, a gap as narrow as this crystal's is often half the real one, or less."]}, "run_times": {"this_property": ["HSE06 single point with band energies, 2 runs (6 atoms, 6×6×6 k-mesh): 97 s (bands at 3 k-points) and 2.6 min (bands at 4 k-points) on 16 vCPUs (AMD EPYC).", "r²SCAN+rVV10 single point with independent-particle optics, 2 runs (6 atoms, 160 k-points): 24 s (1 k-point for the optics, 11 empty bands) and 5.8 min (34 empty bands) on 4 vCPUs (AMD EPYC).", "Together these used 93 vCPU-minutes."]}}